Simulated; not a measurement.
{"formula": "HfZr2Ir2In3", "space_group": "Amm2", "property": "orbital make-up of the electronic states", "method": {"name": "r²SCAN, with Löwdin's projections of the states", "program": "our DFT code", "known_error": "In our tests on 61 crystals, our DFT code and VASP agreed within 0.05 eV on a centre and 1 point on a share nine times in ten, but another choice of orbitals often changes a share by 10 to 60% of itself, and typically moves a centre by 0.1 eV, or by 0.3 for an early metal's d and 0.7 for a metal's p."}, "notes": ["Our DFT code projects the states on free atoms' orbitals, made orthogonal by Löwdin's method, and our own script averages over energy, so counts and shares are approximate.", "A shell's centre is the mean energy of the middle 80% of its filled states, over all its element's atoms, and its marks are the means around their 10% and 90% points. Its count includes its share of the bonds, so a formally empty shell has one too.", "Energies are from the Fermi level, and states are counted down to −12 eV, or −17 for Hf 5d, Zr 4d, In 5s and In 5p. A shell may have gaps between its marks, so its centre is a mean and needn't be a level. Weight in a distant band can pull a mark far out, and the centre too.", "Densities of states are of both spins, and are converged to about 5%, except beside narrow peaks and in dips. Those at the Fermi level are averaged over about 0.1 eV, so beside a steep edge they take in its tail.", "The rest of the states lies in shells that aren't named, such as most elements' outer s, or in no orbital, as between the atoms. Most metals' empty p shells aren't projected on, so their neighbours' counts and shares take in part of that weight.", "These states are calculated without spin–orbit coupling, which would split Hf 5d, In 5p and Ir 5d."], "values": {"filled_shells": {"Hf 5d": {"electrons_per_atom": 3.0, "centre_eV": -2.92, "lower_mark_eV": -5.7, "upper_mark_eV": -0.6}, "Zr 4d": {"electrons_per_atom": 3.0, "centre_eV": -2.72, "lower_mark_eV": -5.4, "upper_mark_eV": -0.6}, "Ir 5d": {"electrons_per_atom": 8.0, "centre_eV": -3.27, "lower_mark_eV": -4.6, "upper_mark_eV": -1.7}, "In 5s": {"electrons_per_atom": 1.1, "centre_eV": -6.26, "lower_mark_eV": -8.7, "upper_mark_eV": -2.2}, "In 5p": {"electrons_per_atom": 2.3, "centre_eV": -3.16, "lower_mark_eV": -7.0, "upper_mark_eV": -0.7}}, "states_at_the_fermi_level_per_eV_per_atom": 0.32, "mean_states_per_eV_per_atom_in_ranges_from_the_fermi_level": {"−1.5 to 0 eV": 0.53, "−0.3 to 0 eV": 0.3, "0 to 0.3 eV": 0.33, "0 to 1.5 eV": 0.51}, "shares_at_the_fermi_level_percent": {"Ir 5d": 30, "Zr 4d": 29, "In 5p": 18, "Hf 5d": 12, "In 5s": 2, "the rest": 8}, "states_at_the_fermi_level_per_eV_per_atom_of_its_element": {"Hf 5d": 0.3, "Zr 4d": 0.37, "Ir 5d": 0.38, "In 5s": 0.021, "In 5p": 0.16}}, "structure": {"cell": {"a": 3.283, "b": 12.987, "c": 7.51}, "sites": [["Hf", "2a", 0, 0, 0], ["Zr", "4d", 0, 0.2109, 0.3654], ["Ir", "4e", 0.5, 0.1653, 0.0756], ["In", "2b", 0.5, 0, 0.3459], ["In", "4e", 0.5, 0.1156, 0.6929]], "relaxed_in": "r²SCAN", "starting_structure": "a calculated one from the Open Quantum Materials Database"}, "ground_state": {"method": "r²SCAN", "program": "our DFT code", "energy_above_hull_meV_per_atom": 0, "magnetic_order": "none"}, "notes_on_the_results": {"notes": ["Within 1.5 eV of the Fermi level the density of states, per eV and atom and averaged over about 0.1 eV, is highest (0.85) at +0.90 eV. Within 1.5 eV of the Fermi level it is lowest (0.29) at −0.15 eV."]}, "run_times": {"this_property": ["Our DFT code, r²SCAN single point with density of states (8 atoms, 396 k-points, 2,000-point k-mesh for the density of states): 48 s on 16 vCPUs (AMD EPYC)."]}}